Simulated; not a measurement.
{"property": "binding of a point defect to a dislocation", "host": "GaP", "host_structure": "zinc-blende", "dislocation": "90° Shockley partial", "burgers_vector": "1/6⟨112⟩, 2.23 Å long", "line": "⟨110⟩", "glide_plane": "{111}", "core": "Ga core", "form": "glide set, with the double-period reconstruction", "defect": "Ni in place of Ga", "series": ["Substitutes for Ga, and its vacancy, at the 90° Shockley partial (Ga core; double period) in GaP, by defect", "Ni in place of Ga at the dislocations of GaP, by dislocation"], "definition": "The defect's energy in the perfect crystal less that at its best place found at the core, each over the same cell without it, so that a positive value means attraction. The defect is defined by the atoms added and removed, and may take any shape. The main value has the Fermi level at the middle of each method's own gap, and on each side the charge that HSE06 makes stable there, among those found. The cores' own bands keep their filling.", "cell": "A periodic cell of 576 atoms, 15.4 Å long along the line, has two straight dislocations of opposite sign, joined by a ribbon of intrinsic stacking fault. Each lies 19 Å from the nearest other, and the cell was strained to cancel its mean stress, except along the line. The two cores are chemically unlike, and can carry opposite charges, which shifts each one's electrostatic potential. One dislocation takes the defect.", "method": "Plane-wave PAW DFT in our DFT code, at 0 K, with no vibrations or spin–orbit coupling. Every run has a cutoff of 330 eV (the middle of its fade, and below the program's default for many elements) and Gaussian smearing of 0.01 eV. r²SCAN relaxed the structures, at its own lattice. The values in HSE06 and a dielectric-dependent r²SCAN hybrid (10.7% exact exchange, which is 1/ε∞ in r²SCAN) are single points on those. Each supercell's energy follows our DFT code's search for lower electronic states, magnetic ones included. The reference is a perfect supercell of 576 atoms with the same length along the line. Forces are under 0.02 eV/Å, at the k-point (¼, ¼, ¼). Charged cells have Kumagai and Oba's correction, with r²SCAN's static permittivity (a mean of 11.4), and the two cells are aligned by the potential at the atoms farthest from the cores. A charge counts only where our own test finds its carriers bound to the defect, and not spread through the cell or along a core. A carrier that only a hybrid's own relaxation would trap is missed.", "search": "At the core the learned potential PET-OMat made 64 relaxations, from unlike sites and from random leaps. At each charge of the main search another learned potential relaxed 44 starts. DFT relaxed 29 structures: the lowest of those and some sites picked for their strain or bonding, and at other charges its own lowest and some with a bond opened, and some for their likeness to the crystal's best. The perfect crystal was searched likewise, with 5 in DFT.", "known_errors": "This kind of calculation missed its small check against measurements. In Si, r²SCAN binds neutral O 44% and neutral B 90% more strongly than measured, and neutral Au 53% more weakly, though measurements average over sites. A weaker check of sites, mostly against images of nitride alloys, passed with 9 of 10: in eight cases in GaN, AlN and diamond (four from one experiment) r²SCAN puts the solute on the observed side of the core, as its size alone would, and in GaN it picks the dislocation that gathers more Al, but not the one that gathers more Mg. Binding energies in other hosts, and the charge levels, are unchecked. In 15 repeats, a cell with 1.8 times the atoms changed r²SCAN's binding by 0.025 eV (3%) on average, and by up to 0.08 eV (20%) for a charged dopant in GaAs. In 5, a longer line changed it by 0.016 eV (1%) on average. In 29 random cases, two searches from different seeds, one twice as wide and neither with exchanges of atoms, gave main values within 0.05 eV in 25. For a vacancy and an interstitial in SiC they differed by 0.6 and 0.7 eV (19 and 66%). In 6 cases the energy at some charge differed by over 0.1 eV, so the other charges and the levels are less sure. On 67 bindings in 14 semiconductors, r²SCAN in VASP differed by 0.024 eV (2%) on average, and at most by 0.18 eV (43%), for Cu in InP. That leaves out five in which VASP ended in another spin state, and those in which it gave no value. In 58 tests of r²SCAN, PBEsol and RPBE on small cells, these settings gave forces within 0.5% of those at 600 eV with the default cores.", "doubts": ["Some of these results are doubtful; see the notes after them."], "charge": {"at_the_core": 0, "in_the_perfect_crystal": -1}, "binding_energy_eV": {"r²SCAN": 0.52, "HSE06": 0.57, "dielectric-dependent r²SCAN hybrid": 0.47}, "by_charge": {"+3": {"r²SCAN at the core": "3 P + 1 Ga at 2.18–2.59 Å, 2.0 μB, but not stable while the clean core is neutral, so the core itself may hold these carriers", "r²SCAN in the perfect crystal": "not calculated"}, "+2": {"r²SCAN at the core": "3 P + 1 Ga at 2.18–2.57 Å, 1.0 μB", "r²SCAN in the perfect crystal": "not calculated"}, "+1": {"r²SCAN at the core": "3 P + 1 Ga at 2.16–2.56 Å, 0.0 μB", "r²SCAN in the perfect crystal": "leaves holes in a band"}, "0": {"r²SCAN at the core": "3 P + 1 Ga at 2.19–2.51 Å, 1.0 μB", "r²SCAN in the perfect crystal": "4 P at 2.26 Å, 3.0 μB", "binding_eV": {"r²SCAN": 0.97, "HSE06": 1.31}}, "−1": {"r²SCAN at the core": "3 P + 1 Ga at 2.13–2.39 Å, 0.0 μB", "r²SCAN in the perfect crystal": "4 P at 2.27 Å, 2.0 μB"}, "−2": {"r²SCAN at the core": "changes the other dislocation's bonds, probably by passing carriers to it", "r²SCAN in the perfect crystal": "4 P at 2.22–2.25 Å, 1.0 μB"}, "−3": {"r²SCAN at the core": "not calculated", "r²SCAN in the perfect crystal": "4 P at 2.17 Å, 0.0 μB"}}, "charge_levels": {"about": "Transitions between the charges that count, in eV above the perfect crystal's valence edge, so with no shallow, hydrogen-like ones. HSE06 has only the charges that r²SCAN makes stable, or nearly so, in or near its gap, at the core or in the crystal. The core's are given only within the window in which the clean core stays neutral, as judged by the clean array's bands and by opening a bond to trap two carriers.", "r²SCAN": {"crystal's_gap": 1.85, "in_the_perfect_crystal": {"0/−1": 0.47, "−1/−2": 1.31}, "window": [0.45, 1.27], "at_the_core": {"+2/0": 0.56}}, "HSE06": {"crystal's_gap": 2.23, "in_the_perfect_crystal": {"0/−1": 0.38, "−1/−2": 1.64}, "window": [0.75, 1.72], "at_the_core": {"+2/0": 0.85}, "binding_eV_with_the_Fermi_level_at_the_window's_ends": ["unknown, as the core has no state with the crystal's charge"]}}, "by_place": {"about": "r²SCAN's binding at each unlike place that it relaxed, with the charge 0 there and in the perfect crystal. It leaves out 1 where the defect didn't hold that charge or the other dislocation changed, which may be lower.", "columns": ["x from the core's middle (Å)", "y", "the clean site's volume (% over the crystal's)", "nearest atoms", "binding (eV)"], "rows": [[2.8, 0.7, 5.8, "3 P + 1 Ga at 2.19–2.51 Å, with 1 μB, for 3 in the crystal", 0.97], [-3.0, 0.6, 4.7, "3 P + 1 Ga at 2.19–2.50 Å, with 1 μB, for 3 in the crystal", 0.95], [-0.5, 0.6, 1.6, "3 P + 1 Ga at 2.16–2.53 Å, with 1 μB, for 3 in the crystal", 0.86], [0.3, 0.7, 2.1, "3 P + 1 Ga at 2.16–2.54 Å, with 1 μB, for 3 in the crystal"], [-0.2, -2.5, 7.1, "4 P at 2.26–2.33 Å, with 1 μB, for 3 in the crystal", 0.22], [2.0, 3.7, -3.0, "4 P at 2.23–2.24 Å", 0.12], [2.1, 3.8, -5.1, "4 P at 2.23–2.25 Å", 0.07]]}, "structures_in_r²SCAN": {"about": "Of the main states. Atoms are given in Å from the guest, with z along the line, and at the core y normal to {111}. The crystal's nearest neighbours are 2.36 Å apart. A Löwdin charge depends on its basis, and suits only a comparison of the two places.", "clean_core": {"period_ang": 7.71, "in_7.71_ang_of_line": {"rings_of_3_4_5_or_7_atoms": {"5": 4, "7": 8}, "atoms_without_their_four_usual_neighbours": {"Ga bonded to 1 Ga and 3 P": 4}}, "shortest_and_longest_bonds_ang": {"Ga–P": [2.31, 2.51], "Ga–Ga": [2.46, 2.46]}, "least_and_greatest_bond_angle_deg": [93, 137]}, "at_the_core": {"ang_from_the_core's_middle": 2.8, "side": "the extra half-plane's (compressed)", "clean_site's_Voronoi_volume_percent_over_the_crystal's": 5.8, "clean_site's_neighbours": {"Ga": 1, "P": 3}, "nearest_atoms": "3 P + 1 Ga at 2.19–2.51 Å", "ang_off_its_site": 0.14, "host_atoms_that_moved_over_0.3_bonds": 0, "Lowdin_charge_e": 0.69, "moment_added_to_the_cell_muB": 1.0, "guest's_Hirshfeld_moment_muB": 0.76, "atoms": ["Ni 0.00 0.00 0.00", "P 0.98 -0.83 1.78", "P 0.29 2.21 -0.10", "P 0.99 -0.81 -1.88", "Ga -2.10 0.14 1.36", "P -3.36 -0.83 -0.41", "Ga -0.67 3.16 1.79", "Ga 0.67 -3.19 1.77", "Ga 3.26 -0.12 1.77", "Ga -0.68 3.03 -2.06", "Ga 0.70 -3.15 -2.01", "Ga 0.13 -0.13 3.83", "Ga 3.27 -0.13 -2.03", "Ga 2.49 3.02 -0.13", "Ga 0.16 -0.14 -3.94", "P -2.85 2.35 1.75", "P -2.08 -0.89 3.52"]}, "in_the_perfect_crystal": {"nearest_atoms": "4 P at 2.27 Å", "ang_off_its_site": 0.1, "host_atoms_that_moved_over_0.3_bonds": 0, "moment_added_to_the_cell_muB": 2.0, "guest's_Hirshfeld_moment_muB": 1.23, "charge_correction_eV": 0.06, "atoms": ["Ni 0.00 0.00 0.00", "P 1.08 -0.78 1.83", "P -0.07 2.26 -0.14", "P -2.16 -0.71 -0.13", "P 0.98 -0.71 -1.92", "Ga -0.01 -0.01 3.75", "Ga -1.13 3.12 1.78", "Ga 3.28 -0.01 1.86", "Ga 2.12 3.12 -0.10", "Ga -3.33 0.01 1.78", "Ga 1.09 -3.11 1.87", "Ga -2.24 -3.06 -0.09", "Ga 3.23 0.00 -2.00", "Ga 1.06 -3.06 -2.00", "Ga -0.03 0.01 -3.91", "Ga -3.36 0.01 -2.00", "Ga -1.14 3.16 -2.00"]}}, "notes_on_the_results": {"doubts": ["At the charge −1 HSE06 finds repulsion where r²SCAN finds attraction. It was run at only a few places and may prefer another, so its binding may be too weak."]}, "run_times": ["r²SCAN relaxation of the host alone in the dipole's cell, with a search for lower electronic states, in our DFT code (576 atoms): 44 s on one H200.", "a search of a defect's sites and shapes, with the learned potential PET-OMat, 2 runs (576 atoms): 99 to 233 s each on 16 vCPUs (AMD EPYC, Intel Xeon).", "r²SCAN relaxation of the defect in the dipole's cell, with a search for lower electronic states, in our DFT code, 29 runs (576 atoms): 87 to 195 s each on one H100.", "relaxations with a learned potential, and not DFT, 11 runs (576 atoms): 2 to 11 s each on one shared H100.", "r²SCAN relaxation of the host after the guest has left, in the dipole's cell, with a search for lower electronic states, in our DFT code, 2 runs (576 atoms): 59 to 64 s each on one H100.", "HSE06 single point of the defect in the dipole's cell, with a search for lower electronic states, in our DFT code, 7 runs (576 atoms): 203 to 375 s each on one H100.", "HSE06 single point of the host alone in the dipole's cell, with a search for lower electronic states, in our DFT code (576 atoms): 79 s on one H200.", "r²SCAN relaxation of carriers that the clean core traps, in the dipole's cell, with a search for lower electronic states, in our DFT code, 2 runs (576 atoms): 54 to 75 s each on one H200.", "HSE06 single point of carriers that the clean core traps, in the dipole's cell, with a search for lower electronic states, in our DFT code (576 atoms): 81 s on one H200.", "dielectric-dependent r²SCAN hybrid single point of the defect in the dipole's cell, with a search for lower electronic states, in our DFT code (576 atoms): 246 s on one H100.", "dielectric-dependent r²SCAN hybrid single point of the host alone in the dipole's cell, with a search for lower electronic states, in our DFT code (576 atoms): 105 s on one H200.", "r²SCAN relaxation of the host alone in the perfect supercell, with a search for lower electronic states, in our DFT code (576 atoms): 35 s on one H200.", "r²SCAN relaxation of the defect in the perfect supercell, with a search for lower electronic states, in our DFT code, 5 runs (576 atoms): 70 to 116 s each on one H100.", "HSE06 single point of the defect in the perfect supercell, with a search for lower electronic states, in our DFT code, 4 runs (576 atoms): 140 to 396 s each on one H100.", "HSE06 single point of the host alone in the perfect supercell, with a search for lower electronic states, in our DFT code (576 atoms): 79 s on one H200.", "dielectric-dependent r²SCAN hybrid single point of the defect in the perfect supercell, with a search for lower electronic states, in our DFT code (576 atoms): 262 s on one H100.", "dielectric-dependent r²SCAN hybrid single point of the host alone in the perfect supercell, with a search for lower electronic states, in our DFT code (576 atoms): 112 s on one H200."]}